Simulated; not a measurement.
{"film": "amorphous In–Ga–Zn oxide (In:Ga:Zn = 10:1:1)", "defect": "none", "method": "Plane-wave PAW DFT in VASP 6.6.1, with the potentials In_d, Ga_d_GW, Zn, O and H, at 450 eV, in a periodic amorphous cell of about 72 metal atoms, made self-consistent at the one k-point (¼, ¼, ¼). Each run begins with a rough one in PBEsol, which in a charged cell gives a BRMIX warning, as it starts from neutral atoms. Every run is a single point at a structure that r²SCAN relaxed in our DFT code, in a cell that a learned potential had quenched. The O K edge is the absorption of X-rays by one O's 1s electron, in the dipole approximation, as the mean of three polarisations. The cell is made self-consistent, without spin, with a whole 1s electron or half of one taken from that O and from the cell, in the meta-GGA r²SCAN or LAK. With that density held, the empty levels are found at four special k-points. A line's energy is its level, plus the cost in total energy of the whole hole in the same functional, plus one constant for each method, which puts crystalline ZnO's highest peak at 537.6 eV, the median of seven published spectra, which span 1.1 eV. Lines are Gaussians, 1 eV wide at half height, and there are no vibrations or excitations of a second electron. Everything is for 528 to 548 eV. The edge is where the cross-section first reaches 0.25 Mb, the mean energy is weighted by it, and a peak is a maximum that stands out by 3% of the highest. An initial-state shift is the depth of r²SCAN's 1s level with no hole, less the mean in the perfect cell. The O were drawn at random. In, Ga and Zn count as bonded to O within 2.65, 2.35 and 2.5 Å, and to H within 2.45, 2.2 and 2.25, and H to O within 1.3.", "film's_making": "The film is modelled by 7 cubic, periodic and stoichiometric cells of 177 atoms, with no surface and no hydrogen of their own. A learned potential cooled each from a melt, at 30 K/ps from 1,900 to 700 K, at no pressure. Most compositions were cooled more slowly, but those like this one then tend to crystallise. 1 more of this film's cells was dropped for beginning to crystallise. r²SCAN relaxed the cells to zero pressure, though a cube keeps a shear stress of about 1 GPa, and aged them: it put a vacancy (neutral, and +2) or a proton at each O, or a hydride beside each metal atom, relaxed, undid that and relaxed again, and kept any form that was over 0.04 eV lower with no O–O or metal–metal bond. A wider search can still find lower ones. A sputtered or ALD film isn't made so, and its structure may differ.", "known_errors": "At three sites in r²SCAN with a whole hole, a 3×3×3 mesh in place of the four k-points changed the cross-section by 1% on average, and moved the edge and peaks by at most 0.1 eV, though a faint peak can come or go. No larger cell was tried, and no second code has repeated a spectrum.", "lab_check": "Six measured peaks of crystalline β-Ga₂O₃, In₂O₃ and Mg(OH)₂ were compared with our nearest ones. On the scale that we had fixed beforehand, from the highest peaks of ZnO and MgO, r²SCAN's with a whole hole were 1.0 eV off on average, or 30% of the peaks' spacing, which misses our bar of 15%. That matched different peaks of MgO, so after seeing the spectra we set the scale here on ZnO alone. On it the miss is 0.5 eV (15%) with a whole hole in either functional, which is no fresh test. Half a hole does as well on the oxides, but gives no separate first peak in the hydroxide. The heights weren't checked, and we found no measured spectrum of a film like these or of a defect.", "series": "O K edges: perfect cells of amorphous In–Ga–Zn oxide (In:Ga:Zn = 10:1:1)", "cell": {"name": "cell 3", "atoms": "In60 Ga6 Zn6 O105", "side_Å": 13.24, "film's_density_g/cm³": 6.57}, "atoms": [{"O": "atom 96", "neighbours_(and_how_many_O_each_metal_has)": "Ga at 1.89 Å (5 O), In at 2.16 Å (6 O), In at 2.26 Å (6 O), In at 2.33 Å (6 O)", "initial-state_shift_in_r²SCAN_eV": 0.02, "cross-section_in_Mb_at_every_0.5_eV_from_528_eV": {"r²SCAN, whole hole": "0.00 0.00 0.00 0.00 0.00 0.02 0.05 0.15 0.32 0.49 0.62 0.78 0.88 0.91 0.91 0.79 0.73 0.70 0.73 0.78 0.80 0.77 0.71 0.59 0.53 0.55 0.57 0.53 0.46 0.41 0.38 0.33 0.33 0.36 0.37 0.38 0.38 0.39 0.37 0.31 0.30"}, "peaks_in_eV_(and_Mb)": {"r²SCAN, whole hole": "534.7 (0.93), 537.9 (0.80), 540.9 (0.57), 546.6 (0.39)", "r²SCAN, half a hole": "535.4 (0.92), 538.4 (1.01), 540.7 (0.74), 546.2 (0.48)", "LAK, whole hole": "534.7 (0.90), 537.9 (0.76), 541.1 (0.55), 545.4 (0.38)"}, "edge_eV": {"r²SCAN, whole hole": 531.82, "r²SCAN, half a hole": 531.65, "LAK, whole hole": 531.78}, "mean_energy_eV": {"r²SCAN, whole hole": 538.63, "r²SCAN, half a hole": 538.87, "LAK, whole hole": 538.63}}, {"O": "atom 135", "neighbours_(and_how_many_O_each_metal_has)": "In at 2.16 Å (5 O), In at 2.16 Å (6 O), In at 2.19 Å (5 O), In at 2.29 Å (5 O)", "initial-state_shift_in_r²SCAN_eV": 0.02, "cross-section_in_Mb_at_every_0.5_eV_from_528_eV": {"r²SCAN, whole hole": "0.00 0.00 0.00 0.00 0.00 0.02 0.06 0.18 0.39 0.69 0.87 0.89 0.80 0.64 0.63 0.86 1.06 1.02 0.81 0.74 0.72 0.71 0.71 0.62 0.52 0.45 0.39 0.34 0.29 0.26 0.25 0.24 0.26 0.28 0.28 0.29 0.28 0.27 0.30 0.32 0.33"}, "peaks_in_eV_(and_Mb)": {"r²SCAN, whole hole": "533.3 (0.90), 536.1 (1.08)", "r²SCAN, half a hole": "533.5 (0.89), 536.0 (1.18), 538.5 (1.02), 544.5 (0.34)", "LAK, whole hole": "533.4 (0.85), 536.1 (1.03)"}, "edge_eV": {"r²SCAN, whole hole": 531.7, "r²SCAN, half a hole": 531.51, "LAK, whole hole": 531.7}, "mean_energy_eV": {"r²SCAN, whole hole": 538.02, "r²SCAN, half a hole": 538.19, "LAK, whole hole": 538.01}}, {"O": "atom 78", "neighbours_(and_how_many_O_each_metal_has)": "In at 2.05 Å (4 O), In at 2.05 Å (5 O), In at 2.07 Å (5 O)", "initial-state_shift_in_r²SCAN_eV": 0.0, "cross-section_in_Mb_at_every_0.5_eV_from_528_eV": {"r²SCAN, whole hole": "0.00 0.00 0.00 0.00 0.01 0.03 0.12 0.37 0.71 0.81 0.77 0.65 0.55 0.55 0.67 0.82 0.77 0.62 0.54 0.60 0.67 0.75 0.80 0.71 0.62 0.57 0.51 0.46 0.41 0.39 0.36 0.32 0.30 0.29 0.27 0.26 0.27 0.27 0.26 0.27 0.28"}, "peaks_in_eV_(and_Mb)": {"r²SCAN, whole hole": "532.5 (0.81), 535.6 (0.83), 538.9 (0.80)", "r²SCAN, half a hole": "532.6 (0.80), 535.5 (0.94), 538.8 (0.95)", "LAK, whole hole": "532.4 (0.76), 535.5 (0.78), 538.8 (0.76)"}, "edge_eV": {"r²SCAN, whole hole": 531.31, "r²SCAN, half a hole": 531.16, "LAK, whole hole": 531.22}, "mean_energy_eV": {"r²SCAN, whole hole": 538.17, "r²SCAN, half a hole": 538.35, "LAK, whole hole": 538.12}}, {"O": "atom 107", "neighbours_(and_how_many_O_each_metal_has)": "Ga at 1.93 Å (5 O), In at 2.09 Å (5 O), In at 2.13 Å (4 O), In at 2.50 Å (7 O)", "initial-state_shift_in_r²SCAN_eV": 0.1, "cross-section_in_Mb_at_every_0.5_eV_from_528_eV": {"r²SCAN, whole hole": "0.00 0.00 0.00 0.00 0.01 0.03 0.09 0.17 0.28 0.41 0.54 0.63 0.73 0.85 1.04 1.26 1.21 0.95 0.72 0.55 0.49 0.53 0.58 0.58 0.55 0.53 0.52 0.48 0.41 0.40 0.39 0.34 0.34 0.36 0.35 0.34 0.33 0.34 0.35 0.36 0.37"}, "peaks_in_eV_(and_Mb)": {"r²SCAN, whole hole": "535.6 (1.28), 539.4 (0.58)", "r²SCAN, half a hole": "536.0 (1.34), 539.3 (0.75)", "LAK, whole hole": "535.6 (1.26), 539.5 (0.56)"}, "edge_eV": {"r²SCAN, whole hole": 531.88, "r²SCAN, half a hole": 531.75, "LAK, whole hole": 531.93}, "mean_energy_eV": {"r²SCAN, whole hole": 538.53, "r²SCAN, half a hole": 538.74, "LAK, whole hole": 538.53}}, {"O": "atom 92", "neighbours_(and_how_many_O_each_metal_has)": "Ga at 2.05 Å (6 O), In at 2.13 Å (6 O), In at 2.15 Å (5 O), In at 2.19 Å (6 O)", "initial-state_shift_in_r²SCAN_eV": 0.4, "cross-section_in_Mb_at_every_0.5_eV_from_528_eV": {"r²SCAN, whole hole": "0.00 0.00 0.00 0.00 0.01 0.04 0.09 0.15 0.27 0.53 0.89 1.02 0.93 0.75 0.67 0.75 0.74 0.59 0.50 0.47 0.53 0.65 0.76 0.80 0.78 0.77 0.75 0.65 0.52 0.45 0.39 0.36 0.34 0.32 0.28 0.25 0.26 0.28 0.30 0.34 0.38"}, "peaks_in_eV_(and_Mb)": {"r²SCAN, whole hole": "533.4 (1.02), 535.7 (0.77), 539.4 (0.80)", "r²SCAN, half a hole": "533.6 (1.10), 535.6 (0.87), 540.6 (1.01)", "LAK, whole hole": "533.4 (0.99), 535.7 (0.75), 539.4 (0.75)"}, "edge_eV": {"r²SCAN, whole hole": 531.94, "r²SCAN, half a hole": 531.83, "LAK, whole hole": 531.94}, "mean_energy_eV": {"r²SCAN, whole hole": 538.54, "r²SCAN, half a hole": 538.72, "LAK, whole hole": 538.54}}, {"O": "atom 150", "neighbours_(and_how_many_O_each_metal_has)": "In at 2.08 Å (4 O), Zn at 2.09 Å (5 O), In at 2.11 Å (5 O), In at 2.52 Å (6 O)", "initial-state_shift_in_r²SCAN_eV": 0.17, "cross-section_in_Mb_at_every_0.5_eV_from_528_eV": {"r²SCAN, whole hole": "0.00 0.00 0.00 0.00 0.02 0.08 0.20 0.35 0.50 0.72 0.93 0.91 0.81 0.86 0.83 0.72 0.78 0.85 0.77 0.58 0.47 0.47 0.48 0.44 0.41 0.39 0.36 0.36 0.35 0.36 0.42 0.45 0.42 0.38 0.37 0.36 0.34 0.35 0.39 0.41 0.40"}, "peaks_in_eV_(and_Mb)": {"r²SCAN, whole hole": "533.2 (0.96), 534.7 (0.87), 536.5 (0.85), 543.5 (0.45)", "r²SCAN, half a hole": "533.1 (0.97), 536.3 (1.08), 543.2 (0.52), 547.3 (0.45)", "LAK, whole hole": "533.2 (0.95), 534.6 (0.87), 536.5 (0.80), 543.6 (0.45)"}, "edge_eV": {"r²SCAN, whole hole": 531.18, "r²SCAN, half a hole": 531.09, "LAK, whole hole": 531.12}, "mean_energy_eV": {"r²SCAN, whole hole": 538.22, "r²SCAN, half a hole": 538.28, "LAK, whole hole": 538.18}}, {"O": "atom 75", "neighbours_(and_how_many_O_each_metal_has)": "Ga at 1.87 Å (5 O), In at 2.09 Å (6 O), In at 2.19 Å (5 O)", "initial-state_shift_in_r²SCAN_eV": 0.0, "cross-section_in_Mb_at_every_0.5_eV_from_528_eV": {"r²SCAN, whole hole": "0.00 0.00 0.00 0.00 0.01 0.03 0.08 0.19 0.39 0.66 0.80 0.83 0.89 0.90 0.81 0.77 0.71 0.68 0.64 0.59 0.58 0.61 0.66 0.65 0.59 0.54 0.51 0.48 0.47 0.44 0.38 0.34 0.30 0.30 0.34 0.35 0.36 0.38 0.40 0.39 0.39"}, "peaks_in_eV_(and_Mb)": {"r²SCAN, whole hole": "534.3 (0.92), 539.2 (0.67)", "r²SCAN, half a hole": "533.4 (0.83), 535.3 (0.98), 539.2 (0.79)", "LAK, whole hole": "534.2 (0.90), 539.2 (0.64)"}, "edge_eV": {"r²SCAN, whole hole": 531.68, "r²SCAN, half a hole": 531.49, "LAK, whole hole": 531.65}, "mean_energy_eV": {"r²SCAN, whole hole": 538.51, "r²SCAN, half a hole": 538.69, "LAK, whole hole": 538.51}}, {"O": "atom 176", "neighbours_(and_how_many_O_each_metal_has)": "Zn at 1.92 Å (4 O), In at 2.07 Å (6 O), In at 2.11 Å (6 O)", "initial-state_shift_in_r²SCAN_eV": -0.51, "cross-section_in_Mb_at_every_0.5_eV_from_528_eV": {"r²SCAN, whole hole": "0.00 0.00 0.00 0.01 0.05 0.13 0.26 0.40 0.61 0.76 0.78 0.69 0.48 0.37 0.44 0.58 0.59 0.58 0.68 0.80 0.86 0.86 0.78 0.70 0.64 0.56 0.55 0.55 0.49 0.43 0.42 0.44 0.42 0.37 0.34 0.33 0.33 0.32 0.30 0.27 0.25"}, "peaks_in_eV_(and_Mb)": {"r²SCAN, whole hole": "532.8 (0.78), 535.7 (0.60), 538.2 (0.87)", "r²SCAN, half a hole": "532.9 (0.90), 535.4 (0.62), 538.2 (0.97), 541.0 (0.78), 543.2 (0.58)", "LAK, whole hole": "532.8 (0.77), 535.7 (0.58), 538.2 (0.86)"}, "edge_eV": {"r²SCAN, whole hole": 530.95, "r²SCAN, half a hole": 530.77, "LAK, whole hole": 530.86}, "mean_energy_eV": {"r²SCAN, whole hole": 538.49, "r²SCAN, half a hole": 538.64, "LAK, whole hole": 538.44}}], "mean_spectrum_of_those_atoms": {"cross-section_in_Mb_at_every_0.5_eV_from_528_eV": {"r²SCAN, whole hole": "0.00 0.00 0.00 0.00 0.01 0.05 0.12 0.25 0.43 0.63 0.78 0.80 0.76 0.73 0.75 0.82 0.82 0.75 0.67 0.64 0.64 0.67 0.68 0.64 0.58 0.55 0.52 0.48 0.43 0.39 0.37 0.35 0.34 0.33 0.33 0.32 0.32 0.33 0.33 0.34 0.34", "r²SCAN, half a hole": "0.00 0.00 0.00 0.01 0.04 0.09 0.17 0.29 0.46 0.64 0.78 0.81 0.76 0.72 0.81 0.93 0.95 0.87 0.80 0.78 0.80 0.84 0.83 0.80 0.75 0.71 0.67 0.60 0.54 0.50 0.46 0.43 0.42 0.40 0.38 0.37 0.37 0.38 0.37 0.37 0.37", "LAK, whole hole": "0.00 0.00 0.00 0.00 0.02 0.06 0.13 0.26 0.44 0.62 0.75 0.77 0.75 0.73 0.75 0.80 0.79 0.72 0.64 0.61 0.61 0.65 0.65 0.61 0.55 0.52 0.50 0.47 0.42 0.39 0.37 0.35 0.34 0.33 0.32 0.31 0.31 0.32 0.32 0.33 0.33"}, "peaks_in_eV_(and_Mb)": {"r²SCAN, whole hole": "533.3 (0.80), 535.7 (0.83), 538.9 (0.69)", "r²SCAN, half a hole": "533.4 (0.81), 535.8 (0.95), 538.6 (0.85)", "LAK, whole hole": "533.3 (0.78), 535.7 (0.81), 538.8 (0.66)"}, "edge_eV": {"r²SCAN, whole hole": 531.51, "r²SCAN, half a hole": 531.36, "LAK, whole hole": 531.47}, "mean_energy_eV": {"r²SCAN, whole hole": 538.39, "r²SCAN, half a hole": 538.56, "LAK, whole hole": 538.38}}, "run_times": ["r²SCAN ground state, with core levels and field gradients, in VASP (177 atoms): 698 s on 16 vCPUs (AMD EPYC).", "r²SCAN single point with a core hole, and its absorption at that density, in VASP, 8 runs (177 atoms): 1,546 to 3,047 s each on 16 vCPUs (AMD EPYC, Intel Xeon).", "r²SCAN single point with half a core hole, and its absorption at that density, in VASP, 8 runs (177 atoms): 2,235 to 2,981 s each on 16 vCPUs (AMD EPYC, Intel Xeon).", "LAK single point with a core hole, and its absorption at that density, in VASP, 8 runs (177 atoms): 1,733 to 3,075 s each on 16 vCPUs (AMD EPYC, Intel Xeon).", "LAK ground state, with core levels and field gradients, in VASP (177 atoms): 1,110 s on 16 vCPUs (AMD EPYC)."]}